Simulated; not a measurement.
{"formula": "KLa2NbO6", "space_group": "C2/m", "property": "large polarons", "method": {"name": "r²SCAN, by Fröhlich's model and Feynman's solution of it, from the band masses, the Born charges and the vibrations at Γ", "program": "dft", "known_error": "In our tests on six simple semiconductors and halides, the electrons' coupling lay within 20% of the value that follows from measurements in five (listed by Devreese, arXiv:cond-mat/0004497) and was half of it in CuCl (whose measured phonon we took from memory), and holes, edges of d or f bands and compounds of Pb, Bi or Po weren't tested."}, "notes": ["Masses are in electron masses, at the polar phonons' energy from each band edge, and α is the Fröhlich coupling. The model leaves out short-range forces, which can trap a carrier whatever its α.", "Here k is in the reciprocal vectors of the cell that is given.", "The remaining notes are on the crystal's structure and ground state.", "In a wide-gap oxide of Ti, V, Nb, Ta, Mo or W, the gap in r²SCAN is typically 0 to 15% below the measured edge of absorption, by our tests."], "values": {"electron_frohlich_coupling": 5.12, "electron_polaron_binding_meV": 336, "electron_polaron_mass_m_e": null, "hole_frohlich_coupling": null, "hole_polaron_binding_meV": null, "hole_polaron_mass_m_e": null, "mean_longitudinal_polar_phonon_meV": 62}, "structure": {"cell": {"a": 12.763, "b": 5.788, "c": 8.9, "beta": 106.1}, "sites": [["K", "4i", 0.1149, 0, 0.4818], ["La", "4i", 0.1299, 0, 0.9279], ["La", "4i", 0.4105, 0, 0.7931], ["Nb", "4i", 0.3411, 0, 0.2973], ["O", "4g", 0, 0.2524, 0], ["O", "4i", 0.3224, 0, 0.4942], ["O", "8j", 0.0489, 0.2702, 0.7058], ["O", "8j", 0.2375, 0.2307, 0.1691]], "relaxed_in": "r²SCAN", "starting_structure": "a calculated one from the Materials Project"}, "ground_state": {"method": "r²SCAN", "program": "dft", "energy_above_hull_meV_per_atom": 0, "magnetic_order": "none"}, "notes_on_the_results": {"notes": ["ε∞ is 3.88 and ε₀ is 14.6, and 1/ε∞ − 1/ε₀, as a mean over directions, is 0.189. The longitudinal polar modes that screen most lie between 29 and 90 meV. One mean stands for them only roughly.", "Electrons, at a point near k = (0.83, 0, 0.21): the conductivity mass is 2.8, and α uses ⟨√m⟩² = 3.1. Summed over the polar modes, α is 5.12, and with a mean phonon of 61 meV the length √(ħ/2mω) is 4.5 Å. The polaron is bound by 336 meV, and its mass is 16. With the band's anisotropy, the coupling adds to the polaron's mass, to first order, as α = 6.41 would in a round band. By direction and band, the masses run from about 1.3 to 13 or more, so one mass stands for them only roughly. The polaron's mass counts as no value, since at so strong a coupling it rises steeply with any error in α, and the carrier may trap itself.", "Holes, at the zone-boundary point k = (0.5, 0.5, −0.5): the conductivity mass is 7.4, and α uses ⟨√m⟩² = 5.9. Summed over the polar modes, α is 7.00, and with a mean phonon of 61 meV the length √(ħ/2mω) is 3.2 Å. The polaron is bound by 497 meV, and its mass is 160. With the band's anisotropy, the coupling adds to the polaron's mass, to first order, as α = 9.07 would in a round band. By direction and band, the masses run from about 1.9 to 15 or more, so one mass stands for them only roughly. The polaron's binding and mass are unsure, since so strongly coupled a carrier may well trap itself and hop, which a large polaron's model doesn't describe. Many carriers would lie further from the edge than the band was followed, so the conductivity mass and the polaron's mass are rough. None of these numbers for the holes counts as a value, since in r²SCAN another valley at a point near k = (0.7, 0, 0.15), or a flat stretch of the band, lies within 0.05 eV of their edge, and the model leaves that out.", "Each band within 0.12 eV of an edge is calculated out to 0.4 Å⁻¹ from it, and interpolated smoothly between the calculated directions. The conductivity mass is from the carriers' mean squared speed in those bands, by Boltzmann's weights. Their kT is set to two fifths of the phonons' energy, so that a parabolic band's current would be carried at that energy.", "For the coupling and the range of masses, a band is taken as a parabola in each direction, which understates α and the polaron's mass where it flattens further out. Where it doesn't reach the phonons' energy, the parabola is fitted where it comes nearest to that, and is rough. In the coupling, a split-off band counts by its Boltzmann factor at 300 K, or is left out if it's over 0.04 eV away and flat in some direction. A polaron's mass is the conductivity mass times the factor that Feynman's whole solution gives for the ellipsoid that best fits its band."]}, "run_times": {"this_property": ["r²SCAN DFPT Γ-point phonons, permittivity and Born charges with their ground state (20 atoms, 30 k-points, further k-points of its own for the field's response): 36 s on 16 vCPUs (Intel Xeon).", "r²SCAN single point with band energies, 2 runs (20 atoms, 30 k-points): 28 s (bands at 196 k-points) and 30 s (bands at 189 k-points) on 16 vCPUs (Intel Xeon).", "r²SCAN single point with band energies, 2 runs (20 atoms, 30 k-points, bands at 11 k-points): 16 to 17 s each on 4 vCPUs (Intel Xeon).", "Together these used 27 vCPU-minutes."]}}